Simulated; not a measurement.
{"formula": "CaTe2O5", "space_group": "P2_1/c", "property": "point defect", "of": {"defect": "Te on Ca's site"}, "method": {"name": "HSE06 supercell at one k-point, with the atoms held where r²SCAN left them after a search in PBEsol, and corrected for its size", "program": "VASP 6.6.1, with our DFT code for the band gap and the permittivities, and pydefect 0.10.1 for the correction"}, "notes": ["Charges from +4 to −4 were calculated, in a supercell of 64 atoms whose images lie 11.1 Å apart. There, at one mean-value k-point, away from Γ, VASP relaxed 38 defect structures with PBEsol, and then, with r²SCAN, the best at each charge that the defect held. A relaxation stops, often at its first step in the second functional, once it is predicted to gain under 4 meV more in the first or 8 meV in the second, and that gain is counted. One that runs out of steps may have up to 50 meV left. The size correction (after Kumagai and Oba) uses a static permittivity of 8.5 to 19.4 by axis.", "Only the nearest neighbours are listed, so longer bonds may be left out.", "The remaining notes are on the crystal's structure and ground state.", "The gap in r²SCAN is typically 20 to 30% too narrow, by our tests."], "caution": "Some of these results are doubtful; see the notes after them.", "values": {"host_band_gap_eV": 4.72, "stable_charges": null, "transition_levels": [{"charges": "+4/+2", "above_valence_band_eV": 0.94, "below_conduction_band_eV": 3.78}, {"charges": "+2/0", "above_valence_band_eV": 2.81, "below_conduction_band_eV": 1.9}, {"charges": "0/-1", "above_valence_band_eV": 3.52, "below_conduction_band_eV": 1.2}, {"charges": "-1/-2", "above_valence_band_eV": 3.56, "below_conduction_band_eV": 1.15}, {"charges": "-2/-4", "above_valence_band_eV": null, "below_conduction_band_eV": null}]}, "structure": {"cell": {"a": 9.469, "b": 5.735, "c": 11.093, "beta": 114.76}, "sites": [["Ca", "4e", 0.0221, 0.2012, 0.1396], ["Te", "4e", 0.2612, 0.6809, 0.2215], ["Te", "4e", 0.3492, 0.143, 0.4901], ["O", "4e", 0.1171, 0.6428, 0.5866], ["O", "4e", 0.1391, 0.511, 0.2855], ["O", "4e", 0.2043, 0.522, 0.8453], ["O", "4e", 0.2253, 0.0883, 0.5977], ["O", "4e", 0.4779, 0.6066, 0.0909]], "relaxed_in": "r²SCAN", "starting_structure": "a measured one from the Crystallography Open Database"}, "ground_state": {"method": "r²SCAN", "program": "our DFT code", "energy_above_hull_meV_per_atom": 0, "magnetic_order": "none"}, "notes_on_the_results": {"notes": ["VASP then ran HSE06 on nine of the defect's structures and on the perfect cell, with the atoms held. Those are the states that were stable in r²SCAN or might become so, and the hybrid hasn't tested any other charge. The valence-band top is the perfect cell's highest level, moved by r²SCAN's step from its k-point to the true top, and the gap of 4.7 eV is HSE06's by our DFT code. These values leave out spin–orbit coupling, which hardly changes the ground state's gap.", "The study in r²SCAN has these doubts. At a charge of −4, but for the move of the conduction-band bottom to HSE06's, electrons are bound hardly more deeply than in the perfect crystal, if at all, and may lie on the host. So that charge isn't counted. Whether a charge more negative than −2 is stable isn't known, since that turns on an energy that this method can't give. The hybrid ran only on its structures, so a level beside a charge of −4 isn't settled here either.", "As the Fermi level rises through the gap, the defect's charge seems to go from +4 to +2, then 0, then −1, then −2, then −4. (+4/+2) lies 0.94 eV above the valence-band top and 3.78 eV below the conduction-band bottom. It takes more than one electron at once (negative U), and there the charge +3 lies 0.42 eV higher. (+2/0) lies 2.81 eV above the valence-band top and 1.90 eV below the conduction-band bottom. It takes more than one electron at once (negative U), and there the charge +1 lies 0.22 eV higher. (0/−1) lies 3.52 eV above the valence-band top and 1.20 eV below the conduction-band bottom. (−1/−2) lies 3.56 eV above the valence-band top and 1.15 eV below the conduction-band bottom. (−2/−4) isn't settled, and came out 4.50 eV above the valence-band top and 0.21 eV below the conduction-band bottom. It takes more than one electron at once (negative U), and there the charge −3 lies 0.30 eV higher.", "Counting from the valence-band top, the study from r²SCAN's energies, in the same gap, has (+4/+2) at 0.98 eV; (+2/0) at 2.76 eV; (0/−1) at 3.36 eV; (−1/−2) at 3.52 eV; (−2/−4) at 4.35 eV. Not all of that study's levels are settled.", "At a charge of +4, it has 6 O at 1.88 to 2.05 Å, where Ca had 7 O at 2.30 to 2.73 Å (of which 1 O is now 3.22 Å away), and lies 0.4 Å off the site, and 3 O atoms have moved 0.8 to 1.0 Å towards the defect's site. At a charge of +2, it has 6 O at 2.06 to 2.38 Å, where Ca had 7 O at 2.30 to 2.73 Å (of which 1 O is now 2.95 Å away). At a charge of 0, it has 4 O at 2.15 to 2.29 Å, where Ca had 7 O at 2.30 to 2.73 Å (of which 3 O are now 2.95 to 3.15 Å away), and lies 0.6 Å off the site, and one O atom has moved 1.0 Å away from the defect's site. At a charge of −1, with one unpaired electron and 68% of the atoms' spin on one Te, it has 2 O at 2.16 Å, where Ca had 7 O at 2.30 to 2.73 Å (of which 5 O are now 2.65 to 3.26 Å away), and lies 0.6 Å off the site, and one O atom has moved 1.1 Å away from the defect's site. At a charge of −2, it has 2 O at 2.00 to 2.52 Å, where Ca had 7 O at 2.30 to 2.73 Å (of which 5 O are now 2.61 to 3.29 Å away), and lies 0.8 Å off the site, and 2 O atoms have moved 1.1 to 1.3 Å off their sites.", "At a charge of −4, HSE06 leaves a force of 0.9 eV/Å, net of any in the perfect cell, on an atom, so that state might gain up to some tenths of an eV by relaxing.", "At a charge of −4 at least one starting structure didn't settle, or rearranged the whole cell, and is left out. That near the conduction-band bottom, and at so high a charge, (−2/−4) may not lie in the gap at all, given the error of the correction for the cell's size.", "The charge −1 is stable by only 0.02 eV, which is within this method's error, so it may not be stable at all. HSE06 often makes so wide a gap too narrow, by a few tenths of an eV or, in the widest, by over 2 eV, so levels may lie further from one edge or both than is given, and one just inside the true gap may be missed."], "on_the_method": {"known_error": "This sort of defect wasn't checked systematically, but donors' levels deeper than 0.1 eV were 0.3 eV from measured ones on average, and anion vacancies' 0.5 eV."}}, "run_times": {"this_property": ["Our DFT code, r²SCAN single point (32 atoms, 16 k-points): 23 s on 4 vCPUs (Intel Xeon 6975P-C).", "Our DFT code, HSE06 single point with band energies (32 atoms, 12 k-points, bands at 1 k-point): 3.1 min on 16 vCPUs (AMD EPYC).", "Our DFT code, r²SCAN single point with band energies (32 atoms, 45 k-points, bands at 4 k-points): 37 s on 16 vCPUs (Intel Xeon).", "Our DFT code, r²SCAN DFPT Γ-point phonons, permittivity and Born charges with their ground state (32 atoms, 16 k-points, further k-points of its own for the field's response): 2.4 min on 16 vCPUs (Intel Xeon).", "pydefect, finite-size charge corrections, 49 runs: 2 to 3 s each on 4 vCPUs, summing to 1.9 min.", "Its runs, timed or not, include those on the perfect crystal, and the semilocal search for the defect's structures."]}}